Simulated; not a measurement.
{"formula": "Ni4Pt3", "space_group": "Immm", "property": "magnetocrystalline anisotropy and orbital moments", "method": {"name": "r²SCAN with spin–orbit coupling, in the projected form, by second variation, summed by tetrahedra", "program": "dft", "known_error": "On 20 ferromagnetic metals in our tests, given their measured structures and orders, it had the measured easy direction for 16 and the anisotropy constant within a factor of two for 10, but another order can reverse its sign. r²SCAN has no unique form for spins that can tilt. On 60 random magnets with small cells, in the DFT code but with smearing, older PAW data and coarser k-meshes, the spin–orbit part in its multicollinear form, which we trust less, differed from the projected form's by a median of 21%, and had the other sign for 6. In the projected form, second variation came within 10% of self-consistent runs for 56 of the 58 of those that had both."}, "notes": ["The anisotropy field is 2K/M, the magnetic hardness is √(K/μ₀M²), and the bound on the energy product is for a coercivity as large as that field.", "With so heavy an element, second variation can be a third off a self-consistent result.", "The anisotropy is for 0 K, and includes the dipolar energy. We haven't tested the orbital moments against measurements.", "An element's sites are numbered as they come in the structure.", "The remaining notes are on the crystal's structure and ground state.", "r²SCAN can give a metal moments that are too large, or that the real one lacks, and can choose the wrong order."], "structure": {"cell": {"a": 2.695, "b": 3.571, "c": 18.591}, "sites": [["Ni", "4i", 0, 0, 0.283], ["Ni", "4i", 0, 0, 0.4267], ["Pt", "2a", 0, 0, 0], ["Pt", "4i", 0, 0, 0.1464]], "relaxed_in": "r²SCAN", "starting_structure": "a calculated one from the Alexandria database"}, "values": {"anisotropy_constant_MJ_per_m3": 2.04, "anisotropy_energy_meV_per_magnetic_atom": 0.28, "easy_axis": "c", "hard_axis": "a", "direction_is_clear_of_the_k_point_error": true, "anisotropy_field_T": 8.4, "magnetic_hardness_parameter": 2.62, "bound_on_the_energy_product_kJ_per_m3": 74, "spin_magnetisation_T": 0.61, "orbital_moments_μB": {"spins along c": {"Ni1": 0.038, "Ni2": 0.012, "Pt1": 0.114, "Pt2": 0.113}, "spins along b": {"Ni1": 0.039, "Ni2": 0.046, "Pt1": 0.088, "Pt2": 0.099}}}, "ground_state": {"method": "r²SCAN", "program": "dft", "energy_above_hull_meV_per_atom": 6, "magnetic_order": "ferromagnetic"}, "notes_on_the_results": {"notes": ["Spin–orbit coupling is added to the collinear state by second variation. In r²SCAN the spin moments within atomic spheres are Ni1 0.92, Ni2 0.98, Pt1 0.40, Pt2 0.41 μB. The magnetic atoms are taken to be those of Ni1 and Ni2.", "The easiest direction is c. Spins along b cost 0.285 meV per magnetic atom more, and along a, the hardest, 0.334. The barrier between the first two is K = 2.04 MJ/m³, to within about 0.23 from the k-points and how they are summed.", "In meV per magnetic atom, the energy along b less that along c is made of +0.276 from spin–orbit coupling in second variation with smearing, +0.009 from removing the smearing and +0.000 from the dipolar fields between the atoms (without a sample's shape). Half the change in each element's spin–orbit energy is Ni −0.462, Pt +0.682. That splits what two elements cause together equally between them, and would add up to the first part if second order were exact.", "Orbital moments are means over a site's atoms, projected on orthogonalised (Löwdin) atomic orbitals, in second variation, and positive where parallel to the atom's spin.", "The dipolar part is summed over the spin density of the run without spin–orbit coupling. It leaves out each atom's field on itself, taking an atom to be all the points that lie nearest to it.", "In its projected form, r²SCAN sees the spin density only along the direction that is being tested, so a tilt of the spins away from that direction has no exchange field.", "The finest k-mesh has 3,136 points. The directions' energies are summed on it by tetrahedra, which have no smearing but converge more slowly with the k-mesh. The density, the spin and orbital moments and the elements' shares have a Gaussian smearing of 0.1 eV. The PAW data and the cutoff, of 627 eV, are the defaults of the DFT code."]}, "run_times": {"this_property": ["r²SCAN single point (7 atoms, 392 k-points, spin-polarised): 87 s on 4 vCPUs (Intel Xeon).", "NumPy and SciPy, dipolar sum over the spin density: 9 s on 4 vCPUs (Intel Xeon).", "r²SCAN single point with force-theorem magnetic anisotropy, continued from the converged state, 2 runs (7 atoms, 392 k-points, spin-polarised): 4.1 min and 12 min (3,136-point k-mesh for the non-self-consistent bands) on 4 vCPUs (Intel Xeon).", "Together these used 70 vCPU-minutes."]}}